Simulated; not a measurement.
{"formula": "TmNiC2", "space_group": "Amm2", "property": "vacancy", "of": {"defect": "Tm vacancy", "charge": 0}, "method": {"name": "r²SCAN supercell, relaxed in a fixed cell", "program": "our DFT code", "known_error": "In 25 pure metals the vacancy's energy was 0.3 eV from the measured one on average and up to 1.1 eV off; no alloy or metallic compound was checked, and of magnetic compounds only two oxides, whose O vacancies were 0.3 and 0.9 eV too high."}, "notes": ["It is in a supercell of 72 atoms that repeats every 9.8 Å.", "The 4f electrons of Tm are held in the core, so their moments are left out, and their number can't change beside a vacancy.", "In the compound the chemical potential of Tm is at most its element's, and wherever it is lower, the vacancy costs less by as much.", "The remaining notes are on the crystal's structure and ground state.", "Tm is calculated as trivalent, with its 4f electrons held in the core, so their moment and levels are left out. Its PAW file is pslibrary's, regenerated with an added f projector that was set by agreement with VASP."], "structure": {"cell": {"a": 3.496, "b": 4.463, "c": 5.932}, "sites": [["Tm", "2a", 0, 0, 0], ["Ni", "2b", 0.5, 0, 0.3909], ["C", "4e", 0.5, 0.1535, 0.7005]], "relaxed_in": "r²SCAN", "starting_structure": "a calculated one from the Materials Project"}, "values": {"formation_energy_with_its_atom_put_in_its_element_eV": 3.86, "the_same_with_no_atom_moved_eV": 4.18, "element_as": "hcp Tm (space group P6_3/mmc; taken without spin, though weak 5d moments would lower that metal by about 25 meV per atom in r²SCAN with 4f frozen)", "change_of_net_moment_without_4f_moments_muB": 0.0}, "ground_state": {"method": "r²SCAN", "program": "our DFT code", "energy_above_hull_meV_per_atom": 0, "magnetic_order_without_4f_moments": "none"}, "repeats": [{"of": "a vacancy", "report": ["Vacancy of Tm, by VASP in r²SCAN, with the atoms where our DFT code left them: 3.81 eV, against hcp Tm (space group P6_3/mmc; taken without spin, though weak 5d moments would lower that metal by about 25 meV per atom in r²SCAN with 4f frozen). VASP was run without spin, since the first relaxation ended with no moment, so it doesn't check the moment.", "It ran on the relaxation's k-points, where it gave 3.83 eV, and takes the first calculation's correction for finer ones. Its own bands weren't checked for crowding by electrons or holes.", "The repeat keeps the first calculation's atoms and supercell, so it doesn't show whether a lower form was missed, or test the supercell's size.", "The f projector that our DFT code uses for Tm was set by agreement with VASP, so the two codes aren't wholly independent here."]}], "notes_on_the_results": {"notes": ["Relaxing moves the nearest atoms: 8 C by 0.05 Å outwards on average; 6 Ni by under 0.01 Å on average.", "A learned potential (PET-OMat) gave DFT its first guess, and found no other low minimum by pushing the atoms around this vacancy."]}, "run_times": {"this_property": ["The learned potential PET-OMat, relaxations of a supercell with a vacancy (71 atoms, 1 defect position): 61 s on 16 vCPUs (AMD EPYC).", "Our DFT code, r²SCAN relaxation in a fixed cell, 2 runs (3×3×3 k-mesh, 5 steps): 86 s (71 atoms) and 87 s (72 atoms) on 16 vCPUs (AMD EPYC).", "Our DFT code, r²SCAN single point, 6 runs: from 17 s (4 atoms, 3,240 k-points) to 7.0 min (72 atoms, 180 k-points) on 16 vCPUs (AMD EPYC), summing to 18 min.", "Our DFT code, r²SCAN single point (4 atoms, 486 k-points): 16 s on 4 vCPUs (AMD EPYC).", "Together these used 5.8 vCPU-hours.", "Its runs, timed or not, include those on the perfect crystal, but not any shared ones behind its element's energy."]}}